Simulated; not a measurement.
{"series": "SiH2Cl2* → SiHCl2* + H* on NiSi(111)", "what_changes": "the layer that covers the face", "about": "These values are gathered from the members' own records, and the series may have further members that aren't given here. A pair of members is compared in the methods that have both. The methods disagree on it if two put it in opposite orders, each by more than any stated margin, and it's otherwise too close to tell if one is within that margin. Signs are counted likewise. A percentage is null where the mean size is within the margin. Agreement between methods doesn't show that they're right.", "quantities": [{"quantity": "the top above the free molecule, in eV", "methods_and_checks": ["Plane-wave PAW DFT. rev-vdW-DF2 made the structures and vibrations, from starts that learned potentials proposed, and r²SCAN+rVV10, optB88-vdW and RPBE are single points on those structures. optB88-vdW is close kin to rev-vdW-DF2, so their agreement shows little. RPBE has no dispersion, so it binds large fragments too weakly, to the slab and to each other. A star marks what is adsorbed. Energies are electronic, with no zero-point energy unless they say so. PET-MAD ran with D3 dispersion. A covered cell keeps its whole layer, and no barrier to getting through that is counted. Against 15 barriers of small molecules on Ru, Rh, Ir and NiAl, derived from measurements (three are those of functionals that match molecular beams, one of them RPBE), the mean absolute error was 0.41 eV (46% of the mean size) in rev-vdW-DF2, 0.50 (55%) in r²SCAN+rVV10, 0.35 (39%) in optB88-vdW and 0.16 (18%) in RPBE. On average rev-vdW-DF2 put the 7 from the gas 0.56 eV (77%) too low, the 5 splittings on the surface 0.29 eV (31%) too low and the 3 recombinations 0.28 eV (22%) too high. In rev-vdW-DF2, 29 differences between them of over 0.2 eV (0.87 on average) were 58% off, and 86% had the right sign. So rev-vdW-DF2 missed our pass mark (0.2 eV and 25%, with differences under 50% off and 85% right in sign). RPBE met it. Trends between faces are barely tested. No measured case had a halogen, a precursor or a large ligand, or was on Mo or a silicide. That check is of clean faces. Among spectators only two values were checked, water's binding among O on Ru and CO's barrier to burning among O on Rh (with 0.44 of a layer, against the measured 0.5), and the mean absolute error was 0.18 eV (20% of the mean size) in rev-vdW-DF2, 0.33 (37%) in r²SCAN+rVV10, 0.18 (21%) in optB88-vdW and 0.27 (30%) in RPBE. These are too few for a pass."], "members": [{"member": "none", "rev-vdW-DF2": -0.22, "r²SCAN+rVV10": -0.26, "optB88-vdW": -0.22, "RPBE": 0.48}, {"member": "iPr-dad*, 1 in the cell, or 0.6 a nm² (iPr-dad is 1,4-diisopropyl-1,4-diazabutadiene, C8H16N2)", "rev-vdW-DF2": -0.15, "r²SCAN+rVV10": -0.15, "optB88-vdW": -0.19, "RPBE": 0.61}, {"member": "iPr-amd*, 2 in the cell, or 1.3 a nm² (iPr-amd is N,N'-diisopropylacetamidinate, C8H17N2)", "note": "The saddle's mode hardly changes the reacting Si–H distance, so it's mainly another motion, such as a turn, a slide or an approach to the slab.", "rev-vdW-DF2": -0.32, "r²SCAN+rVV10": -0.36, "RPBE": 0.83}, {"member": "CH2CHCH2*, 2 in the cell, or 1.7 a nm²", "note": "The saddle's mode hardly changes the reacting Si–H distance, so it's mainly another motion, such as a turn, a slide or an approach to the slab.", "rev-vdW-DF2": -0.28, "r²SCAN+rVV10": -0.35, "optB88-vdW": -0.29, "RPBE": 0.54}, {"member": "(Cp)*, 3 in the cell, or 1.9 a nm² (Cp is cyclopentadienyl, C5H5)", "note": "On the lowest proposed path DFT found no saddle, and its start relaxed straight to the products. Its own record lists doubts.", "rev-vdW-DF2": -0.47, "r²SCAN+rVV10": -0.57, "optB88-vdW": -0.49, "RPBE": 0.28}, {"member": "(EtCp)*, 3 in the cell, or 1.9 a nm² (EtCp is ethylcyclopentadienyl, C7H9)", "note": "On the lowest proposed path DFT found no saddle, and its start relaxed straight to the products. Its own record lists doubts.", "r²SCAN+rVV10": -0.84, "optB88-vdW": -0.67, "RPBE": 0.37}, {"member": "Me-amd*, 3 in the cell, or 1.9 a nm² (Me-amd is N,N'-dimethylacetamidinate, C4H9N2)", "note": "The saddle's mode hardly changes the reacting Si–H distance, so it's mainly another motion, such as a turn, a slide or an approach to the slab. Its own record lists doubts. ", "rev-vdW-DF2": -0.12, "r²SCAN+rVV10": -0.06, "optB88-vdW": -0.18, "RPBE": 0.2}, {"member": "acac*, 3 in the cell, or 1.9 a nm² (acac is acetylacetonate, C5H7O2)", "rev-vdW-DF2": -0.5, "r²SCAN+rVV10": -0.63, "optB88-vdW": -0.46, "RPBE": 0.59}, {"member": "dmap*, 3 in the cell, or 1.9 a nm² (dmap is 1-dimethylamino-2-propoxide, C5H12NO)", "note": "On the lowest proposed path DFT found no saddle, and its start relaxed straight to the products. Its own record lists doubts. ", "r²SCAN+rVV10": -0.54, "optB88-vdW": -0.6, "RPBE": 0.67}, {"member": "PF3*, 3 in the cell, or 2.6 a nm²", "note": "Its own record lists doubts. ", "r²SCAN+rVV10": 0.19, "optB88-vdW": 0.28, "RPBE": 1.61}, {"member": "Si*, 3 in the cell, or 2.6 a nm²", "rev-vdW-DF2": -0.1, "r²SCAN+rVV10": -0.1, "optB88-vdW": -0.09, "RPBE": 0.71}, {"member": "Cl*, 8 in the cell, or 6.9 a nm²", "note": "Its own record lists doubts.", "rev-vdW-DF2": 0.34, "r²SCAN+rVV10": 0.32, "optB88-vdW": 0.36, "RPBE": 1.62}, {"member": "CO*, 10 in the cell, or 8.6 a nm²", "note": "Its own record lists doubts.", "rev-vdW-DF2": 1.01, "r²SCAN+rVV10": 1.04, "optB88-vdW": 1.0, "RPBE": 2.38}]}]}